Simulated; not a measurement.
{"step": "SiC* → C* + Si*", "face": "Al₃Sc(111)", "about": "Part of a survey of atoms and small clusters of C, B, Si and P, some with N or O, which a precursor or co-reactant might leave in the thermal atomic layer deposition of Al3Sc on itself. The slab was cut from the crystal at rev-vdW-DF2's lattice (a = 4.094 Å), and is 7.3 Å thick, with its lowest 50% of atoms held and Al and Sc outermost. In rev-vdW-DF2 it had the lowest surface energy of 9 endings of 5 low-index faces that aren't polar, each in its smallest cell, at chemical potentials midway between those of the film's equilibria with its two neighbouring solids. In rev-vdW-DF2's tests of this slab with Cl, CO and an adatom, a finer k-mesh than the energies' moved an energy of adsorption by up to 0.03 eV (2.3%), a wider cell (where the site was the same) by 0.04 eV (2.8%), and more held layers by 0.11 eV (7.6%), where the percentages are of those energies' mean size.", "method": "Plane-wave PAW DFT in our DFT code. rev-vdW-DF2 made the structures and vibrations, from starts that learned potentials proposed, and r²SCAN+rVV10, optB88-vdW and RPBE are single points on those structures. optB88-vdW is close kin to rev-vdW-DF2, so their agreement shows little, and RPBE has no dispersion, so it binds large fragments too weakly. A star marks what is adsorbed. Each fragment is alone in its cell on a clean face, where a film that grows is crowded and rough. Energies are electronic, with no zero-point energy unless they say so. The slab is Al48Sc16, with its lowest 32 atoms held, in a cell of 1.16 nm² by 22.5 Å, with a dipole correction. Its k-mesh is 2×2 shifted for structures and 3×3 shifted for energies, which are extrapolated from a Gaussian smearing of 0.2 eV. Each energy had a search for lower electronic states. rev-vdW-DF2's also tested for a magnet, and the other methods have spin only where it found one. Wavenumbers are with the slab held still, so by the reduced mass the stretch of a bond to one of its atoms is too low, by up to about half where that atom is much the lighter. Reactants and products are each at their lowest found, and apart, from runs that aren't among those timed here. Atoms count as bonded within 1.22 times the sum of their covalent radii plus 0.1 Å, and hollows of different stacking aren't told apart.", "search": "The learned potential PET-MAD began 18 scans and 40 guesses with the bonds half made, and refined the lowest, which it also tried at 24 other places. Another learned potential climbed from 32 copies of the lowest tops. DFT tried 1 of the lowest paths, and a lower one may exist. Moves between sites and conformers are taken to be faster than the step. One calculator jumped between all these structures, which is the likely cause of any warning on its trajectory's energy.", "known_errors": ["Against 15 barriers of small molecules on Ru, Rh, Ir and NiAl, derived from measurements (three are those of functionals that match molecular beams, one of them RPBE), the mean absolute error was 0.41 eV (46% of the mean size) in rev-vdW-DF2, 0.50 (55%) in r²SCAN+rVV10, 0.35 (39%) in optB88-vdW and 0.16 (18%) in RPBE. On average rev-vdW-DF2 put the 7 from the gas 0.56 eV (77%) too low, the 5 splittings on the surface 0.29 eV (31%) too low and the 3 recombinations 0.28 eV (22%) too high. In rev-vdW-DF2, 29 differences between them of over 0.2 eV (0.87 on average) were 58% off, and 86% had the right sign. So rev-vdW-DF2 missed our pass mark (0.2 eV and 25%, with differences under 50% off and 85% right in sign). RPBE met it. Trends between faces are barely tested. No measured case had a halogen, a precursor or a large ligand, or was on Mo or a silicide.", "No measured case had B, Si, P, a bare cluster or a C–C scission, and the error in an energy of formation grows with each atom.", "A random 162 steps were searched again on PET-MAD alone, about three times as hard and from another seed. In rev-vdW-DF2 its top was over 0.1 eV lower (about 14% of a typical barrier) in 24, and that much higher in 11. Only 10 of the lower ones were converged saddles that lead to the products, and those were at most 0.5 eV lower.", "As a test of the program alone, VASP made r²SCAN+rVV10 single points on the same structures for 1099 steps of smaller fragments without spin. Its barriers differed from our DFT code's by a mean 0.004 eV (0.6% of their mean size), and by at most 0.03."], "outcome": "The top is a saddle that was converged on DFT's forces, with a negative curvature along its mode. DFT relaxations from its two sides gave the structures before and after it. Those could stop at 0.05 eV/Å, so either may be a shelf and no true minimum.", "top_above_the_reactants_eV": {"rev-vdW-DF2": 0.57, "r²SCAN+rVV10": 0.47, "optB88-vdW": 0.57, "RPBE": 0.78, "range": "0.31 eV, 52% of their mean size (0.10 eV without RPBE)"}, "reaction_energy_eV": {"rev-vdW-DF2": -0.88, "r²SCAN+rVV10": -1.04, "optB88-vdW": -0.91, "RPBE": -0.71, "range": "0.33 eV, 37% of their mean size (0.16 eV without RPBE)", "signs": "agree"}, "rates": {"about": "By transition-state theory, at kT/h over the highest in free energy of the top and the two sides, with no tunnelling, diffusion or count of equivalent paths. Where two fragments meet, a constant is per site, and is to be multiplied by both coverages. The adsorbate's atoms vibrate harmonically on a rigid slab, with imaginary modes and those under 50 cm⁻¹ raised to that, which understates the entropy of what is loosely bound.", "°C": [200, 300, 400], "forward": {"rev-vdW-DF2_zero_point_change_to_the_top_eV": -0.02, "rev-vdW-DF2_prefactor_over_the_top_at_300_°C_per_s": "3.6e+12", "log10_rate_constant_per_s": {"rev-vdW-DF2": [6.6, 7.7, 8.4], "r²SCAN+rVV10": [7.8, 8.6, 9.2], "optB88-vdW": [6.7, 7.7, 8.4], "RPBE": [4.5, 5.9, 6.9], "range": [3.3, 2.7, 2.3], "range_without_RPBE": [1.2, 0.9, 0.8]}}, "backward": {"rev-vdW-DF2_zero_point_change_to_the_top_eV": -0.02, "rev-vdW-DF2_prefactor_over_the_top_at_300_°C_per_s": "6.8e+12", "log10_rate_constant_per_s": {"rev-vdW-DF2": [-2.5, 0.2, 2.1], "r²SCAN+rVV10": [-3.0, -0.2, 1.7], "optB88-vdW": [-2.7, 0.0, 2.0], "RPBE": [-2.8, 0.0, 1.9], "range": [0.5, 0.4, 0.4], "range_without_RPBE": [0.5, 0.4, 0.4]}}}, "in_rev-vdW-DF2": {"apart": {"SiC*": "C to 2 Al and 1 Sc; Si to 3 Al", "C*": "C to 4 Al and 2 Sc", "Si*": "Si to 3 Al"}, "along_the_path": {"before": {"eV_against_the_top_on_the_structures_mesh": -0.51, "parting_C1–Si2_Å": 1.84, "bonded": "C to 2 Al and 1 Sc; Si to 3 Al and 1 Sc"}, "top": {"eV_against_the_top_on_the_structures_mesh": 0.0, "parting_C1–Si2_Å": 2.06, "bonded": "C to 2 Al and 2 Sc; Si to 3 Al and 2 Sc"}, "after": {"eV_against_the_top_on_the_structures_mesh": -1.06, "parting_C1–Si2_Å": 3.46, "bonded": "C to 4 Al and 2 Sc; Si to 3 Al"}}, "at_the_top": {"bonds_to_the_slab_Å": {"C1–Al(s)": [1.97, 1.97], "C1–Sc(s)": [2.11, 2.28], "Si2–Al(s)": [2.4, 2.47, 2.48], "Si2–Sc(s)": [3.19, 3.31]}, "own_bonds_Å": {"C1–Si2": 2.06}, "bader_charge_e": "not given, as its basins were doubtful", "work_function_eV": {"clean": 4.43, "with_it": 4.38}, "d_band_centre_of_the_bonded_atoms_when_clean_eV": 1.94, "largest_move_of_a_slab_atom_Å": 0.61, "wavenumbers_cm-1": "160i 210 234 313 565 637", "structure_Å": "C1 0.00 0.00 -0.52; Si2 1.32 0.75 0.87; Sc(s) 1.22 0.70 -2.31; Sc(s) -1.80 -1.04 -0.13; Al(s) 1.14 -1.54 -0.04; Al(s) -0.76 1.75 -0.04; Sc(s) 3.96 -0.96 -0.15; Al(s) 3.11 1.80 -0.33"}}, "doubts": ["Some of these results are doubtful; see the notes after them."], "notes_on_the_results": {"doubts": ["C* has an atom of C sunk below the slab's outer ones, and lies 0.60 eV in rev-vdW-DF2 under its lowest pose without that. Sites under a face weren't sought, so another face's or fragment's may have been missed."]}, "run_times": ["a search for a fragment's poses with the learned potential PET-MAD (66 atoms): 111 s on 16 vCPUs (AMD EPYC).", "a search for a step's saddles with the learned potential PET-MAD (66 atoms): 294 s on 16 vCPUs (Intel Xeon).", "rev-vdW-DF2 search for a saddle and its ends in our DFT code, with the learned potential PET-MAD choosing the steps (66 atoms): 664 s on 16 vCPUs (Intel Xeon).", "rev-vdW-DF2 relaxation of a slab in our DFT code (64 atoms): 17 s on 16 vCPUs (AMD EPYC).", "rev-vdW-DF2 single point on a slab in our DFT code, with a search for lower electronic states, 3 runs (64 to 66 atoms): 12 to 363 s each on 16 vCPUs (AMD EPYC, Intel Xeon).", "r²SCAN+rVV10 single point on a slab in our DFT code, with a search for lower electronic states, 2 runs (64 to 66 atoms): 69 to 91 s each on 16 vCPUs (AMD EPYC, Intel Xeon).", "optB88-vdW single point on a slab in our DFT code, with a search for lower electronic states, 2 runs (64 to 66 atoms): 26 to 29 s each on 16 vCPUs (AMD EPYC).", "RPBE single point on a slab in our DFT code, with a search for lower electronic states, 2 runs (64 to 66 atoms): 18 to 25 s each on 16 vCPUs (AMD EPYC, Intel Xeon).", "searches for saddles and their ends with a learned potential, and not DFT (66 atoms): 16 s on one shared H100.", "rev-vdW-DF2 force constants of an adsorbate by finite differences in our DFT code (66 atoms): 94 s on 16 vCPUs (AMD EPYC)."]}